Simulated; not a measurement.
{"formula": "NbRuP", "space_group": "Pnma", "property": "dilute substitutional solute", "of": {"solute": "Al"}, "method": {"name": "r²SCAN supercell, relaxed in a fixed cell and corrected for its strain", "program": "dft", "known_error": "In pure non-magnetic metals, plain r²SCAN missed 22 measured heats of solution by 0.13 eV on average and up to 0.5, 32 changes of volume by 0.6 Å³ and up to 3.8, with transition metals' the worst, and 18 bindings with a vacancy by 0.07 eV and up to 0.2, and all three heats at saturation were 0.3 to 0.7 eV too high; no compound was checked."}, "notes": ["One atom of Al took the place of one of P or Nb or Ru in a supercell of 48 atoms that repeats every 9.6 Å, and the atoms were relaxed in the fixed cell. Each of three unlike sites was calculated."], "structure": {"cell": {"a": 6.344, "b": 3.718, "c": 7.166}, "sites": [["Nb", "4c", 0.0241, 0.25, 0.172], ["Ru", "4c", 0.1449, 0.25, 0.5625], ["P", "4c", 0.27, 0.25, 0.8758]], "relaxed_in": "r²SCAN", "starting_structure": "a calculated one from the Materials Project"}, "values": {"replaces": "P", "heat_of_solution_from_its_element_eV": -0.59, "chemical_potential_of_the_replaced_atom_for_that_heat_from_its_element_eV": -2.17, "heat_of_solution_at_saturation_eV": 1.21, "change_of_volume_Å3_per_solute_atom": 4.5}, "ground_state": {"method": "r²SCAN", "program": "dft", "energy_above_hull_meV_per_atom": 0, "magnetic_order": "none"}, "notes_on_the_results": {"notes": ["Its heat of solution on P is −0.59 eV, counted from fcc Al (space group Fm-3m), so dissolving it gives off heat. That is for the growth of the host that favours the solute most, with a chemical potential, counted from the element at 0 K, of −2.17 eV for P, in equilibrium with solid NbRu (structure by analogy). The heat would be 0.43 eV on Nb and 0.95 eV on Ru, in the growth that favours each. So those differences needn't be site preferences. The Al prefers the site of P to that of Ru by 1.81 eV where the host is grown poorest in P, the site of Nb to that of P by 0.14 eV where it is poorest in Nb, and the site of P to that of Ru by 0.98 eV where it is poorest in Ru. At saturation the heat on P is 1.21 eV, with chemical potentials, counted from the elements at 0 K, of −0.90 eV for Al and −1.26 eV for P, in equilibrium with solid NbP from the Materials Project and solid Ru₂NbAl from the Materials Project. The higher the heat at saturation, the less dissolves.", "With the Al on P, relaxing moves the nearest atoms: 4 Ru by 0.08 Å outwards; 5 Nb by 0.03 Å outwards on average. The Al ends 0.02 Å off the site, and as nearest neighbours has 4 Ru at 2.43 to 2.47 Å and 5 Nb at 2.69 to 2.72 Å. By the cell's stress and the host's bulk modulus, each atom of Al would swell the crystal by 4.5 Å³, or 32% of a mean atom's volume. For the fixed cell's strain, 0.02 eV has been taken off its energy there. This state has no moments, and no run started with one on the solute.", "On Nb the Al would change the volume by −0.6 Å³, and has 5 P at 2.67 to 2.71 Å, 6 Ru at 2.77 to 2.92 Å and 2 Nb at 3.17 Å. On Ru it would change the volume by +1.1 Å³, and has 4 P at 2.44 to 2.49 Å, 2 Ru at 2.65 Å and 6 Nb at 2.81 to 2.91 Å.", "No site between the atoms was calculated. Each cell was relaxed again after the Al had been pushed 0.3 Å off its place, so that no symmetry could hold it. That gained no more than 0.02 eV. A lower form may still have been missed. Zero-point motion and the entropy of vibrations are left out."]}, "run_times": {"this_property": ["Choice of a supercell: 2 s on 16 vCPUs (AMD EPYC).", "r²SCAN single point, 9 runs: from 11 s (12 atoms, 864 k-points) to 2.0 min (48 atoms, 6×6×6 k-mesh) on 16 vCPUs, summing to 8.2 min.", "r²SCAN relaxation in a fixed cell, 9 runs (48 atoms, 3×3×3 k-mesh): from 25 s (4 steps) to 54 s (7 steps) on 16 vCPUs (AMD EPYC), summing to 6.1 min.", "Together these used 3.8 vCPU-hours.", "Its runs, timed or not, include those on the perfect crystal, but not any shared ones behind its elements' energies and its competing phases."]}}